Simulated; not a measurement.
{"formula": "ZnGeO3", "space_group": "R3c", "property": "surface energy and band edges", "of": {"face": "(1 1 -2 6)", "terminations": ["Zn2O, with 2 O at 0.26 Å beneath it as cut", "O, with Ge2O2 at 0.28 Å beneath it as cut"]}, "method": {"name": "r²SCAN on a slab", "program": "dft"}, "notes": ["The cut breaks 10.4 Ge–O (1.87 to 1.95 Å) and 10.4 Zn–O (1.97 to 2.28 Å) bonds per nm², for the two new faces together.", "The slab's two sides differ, so its energy and stress are their means, and any pair of numbers is in the order of the terminations.", "The slab is bare and stoichiometric. A learned potential (PET-OMat) chose its cut.", "The remaining notes are on the crystal's structure and ground state.", "The gap of an oxide of Zn, Cd, In or tetravalent Sn in r²SCAN is often half the real one."], "caution": "Some of these results are doubtful; see the notes after them.", "values": {"mean_surface_energy_J_per_m2": null, "ionisation_energy_eV": null, "electron_affinity_eV": null}, "structure": {"cell": {"a": 5.016, "c": 13.051}, "sites": [["Zn", "6a", 0, 0, 0], ["Ge", "6a", 0, 0, 0.2238], ["O", "18b", 0.0542, 0.345, 0.2967]], "relaxed_in": "r²SCAN", "starting_structure": "a calculated one from the Open Quantum Materials Database", "slab": {"atoms": 110, "thickness_A": 18.1, "surface_cell": {"a": 7.24, "b": 8.69, "gamma": 113.6}}}, "ground_state": {"method": "r²SCAN", "program": "dft", "energy_above_hull_meV_per_atom": 81, "magnetic_order": "none"}, "notes_on_the_results": {"notes": ["As cut, the slab has an electric field inside, from a polar cut or from charge that passes between its sides, and it wasn't relaxed. Another termination of this face needn't have one. Such a field tilts a slab's levels, and makes its energy depend on its thickness. So its figures are unreliable, and none is given as a value.", "The remaining notes are on the crystal's structure and ground state.", "Another structure of this formula, one from the Materials Project in space group R-3, lies 65 meV per atom below the crystal."], "on_the_method": {"known_error": "None applies, since it gives no value."}}, "run_times": {"this_property": ["The learned potential PET-OMat, first guess at the structure, which DFT may not use (10 atoms): 9 s on 4 vCPUs (Intel Xeon).", "The learned potential PET-OMat, screening and relaxations of candidate slabs, 6 runs (at most 128 atoms): from 74 s (1 face) to 7.0 min (13 faces) on 16 vCPUs (AMD EPYC), summing to 15 min.", "r²SCAN relaxation in a fixed cell, 2 runs (12 k-points, cell with vacuum): 35 s (50 atoms, 7 steps) and 44 s (70 atoms, 8 steps) on 16 vCPUs (AMD EPYC).", "r²SCAN single point, 14 runs: from 14 s (50 atoms, 12 k-points, cell with vacuum) to 7.0 min (110 atoms, 56 k-points, cell with vacuum) on 16 vCPUs (AMD EPYC), summing to 23 min.", "r²SCAN single point, 6 runs: from 8 s (10 atoms, 112 k-points) to 25 s (50 atoms, 6 k-points, cell with vacuum) on 4 vCPUs, summing to 79 s.", "r²SCAN single point with band energies (70 atoms, 12 k-points, bands at 29 k-points, cell with vacuum): 97 s on 16 vCPUs (Intel Xeon).", "r²SCAN single point with band energies, 2 runs (10 atoms, bands at 1 k-point): 6 s (98 k-points) and 6 s (4×4×4 k-mesh) on 4 vCPUs (AMD EPYC).", "HSE06 single point (10 atoms, 98 k-points): 9 s on 16 vCPUs (Intel Xeon).", "HSE06 single point (50 atoms, 6 k-points, cell with vacuum): 5.8 min on 16 vCPUs (Intel Xeon).", "Together these used 13 vCPU-hours.", "These runs were for 5 cuts of its faces together."]}}